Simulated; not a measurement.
{"formula": "Ni3(O2)4", "space_group": "R-3", "property": "plasma frequency and Fermi velocity", "method": {"name": "r²SCAN+U (U = 2.4 eV on Ni)", "program": "The DFT code and BoltzTraP2 26.3.1", "known_error": "In our tests on 28 metals, its plasma frequencies missed the measured ones by 13% in the median and were mostly too high, most of all in the magnets Fe and FeSn, at 1.7 and 2.6 times the measured."}, "notes": ["BoltzTraP2 interpolated the bands from 982 irreducible k-points. The sums over the Fermi surface are at 300 K, without spin–orbit coupling, averaged over magnetic domains. The plasma frequency is Drude's, unscreened. All electrons are taken to have one mean free path λ, which isn't calculated. Correlations that make electrons heavier are left out.", "These figures depend on the U, and this method can leave a real Mott insulator metallic.", "These are the figures of the magnetic order that is given, and can change much with that order.", "The remaining notes are on the crystal's structure and ground state.", "r²SCAN+U can choose the wrong magnetic order, or give one to a crystal that really has none."], "caution": "The crystal's structure or ground state is in some doubt; see the notes after the results.", "structure": {"cell": {"a": 6.67, "c": 8.052}, "sites": [["Ni", "9d", 0.5, 0, 0.5], ["O", "6c", 0, 0, 0.0902], ["O", "18f", 0.0491, 0.4352, 0.0258]], "relaxed_in": "r²SCAN+U (U = 2.4 eV on Ni)", "starting_structure": "a calculated one from the Open Quantum Materials Database"}, "values": {"plasma_frequency_eV": 2.53, "rms_fermi_velocity_1e5_m_per_s": 2.64, "resistivity_times_mean_free_path_1e-16_ohm_m2": 21.2, "lowest_plasma_frequency_eV": 2.53, "highest_plasma_frequency_eV": 2.53, "resistivity_times_mean_free_path_along_best_axis_1e-16_ohm_m2": 21.1, "resistivity_times_mean_free_path_along_worst_axis_1e-16_ohm_m2": 21.5, "spin_polarisation_of_current_percent": 44}, "ground_state": {"method": "r²SCAN+U", "program": "dft", "energy_above_hull_meV_per_atom": 92, "magnetic_order": "ferrimagnetic"}, "notes_on_the_results": {"notes": ["The plasma frequency is 2.53 eV in the ab plane and 2.53 along c, with a root mean square of 2.53.", "The resistivity times λ is 21.1 × 10⁻¹⁶ Ω m² in the ab plane and 21.5 along c, with a harmonic mean of 21.2.", "The mean plasma frequency is 2.14 eV for the majority spin and 1.34 eV for the minority spin, which add in squares. In these sums the two spins have 0.23 and 0.10 states per eV and atom, with root-mean-square velocities of 2.68 and 2.55 × 10⁵ m/s. With one relaxation time, the current's spin polarisation is 44%, in favour of the majority spin.", "The remaining notes are on the crystal's structure and ground state.", "In its magnetic order, a distortion strains the crystal by up to 0.2%, which is averaged out in the structure that is given.", "The crystal comes out as a metal with its U, which suits insulators: a U favours moments, and an order of charges or orbitals that would open a gap can be missed."]}, "run_times": {"this_property": ["r²SCAN+U single point with band energies, 4 runs (11 atoms, 864 k-points, spin-polarised): from 70 s (bands at 344 k-points) to 2.3 min (bands at 491 k-points) on 16 vCPUs, summing to 6.4 min.", "BoltzTraP2, band interpolation and Boltzmann transport, 2 runs (11 atoms): 4 s (5 bands, 344 irreducible k-points) and 6 s (6 bands, 982 irreducible k-points) on 4 vCPUs (Intel Xeon).", "Together these used 1.7 vCPU-hours."]}}